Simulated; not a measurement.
{"property": "migration barrier of a dopant or an impurity", "host": "InP", "host_structure": "zinc-blende", "guest": "Li", "defect": "interstitial Li", "charge": 1, "unpaired_electrons": 0, "choice_of_charge": "Only this charge was tried. It needn't be the stable one at a given Fermi level.", "definition": "The highest point of the lowest path that was found on which the guest can travel without end in at least one direction, counted from the defect's lowest form (a form is a relaxed local minimum), at a fixed charge and spin. As for diffusion in equilibrium, the path needn't pass through that form, though a guest that starts there has to get out of it first. The guest may take a host atom's site while that atom stays beside it (within 3.3 Å for the lowest form, unless the path has a lower one, and about 4.7 Å on the way, or 0.3 Å more in the larger cell). It leaves out the energy to form the defect, and any trapping at others.", "method": "Plane-wave PAW DFT in our DFT code, on the host's r²SCAN lattice, with the supercell fixed and all atoms free. Forms were relaxed from many starts and joined by climbing-image elastic bands, in r²SCAN at 420 eV, in 64 sites with 2×2×2 k-points. The search then went on from its low forms and hops in 216 sites with one mean-value k-point. In all it took 41 relaxations and 10 bands in r²SCAN. r²SCAN's barrier is from single points on the deciding structures, at 520 eV with 2×2×2 k-points. HSE06's adds to each of those the change from r²SCAN to HSE06 in the 64-site cell, where both relaxed the forms and the bands. HSE06 had no search of its own. The barrier has no spin polarisation. Single points at 420 eV, with the searches' k-points, then tested the lowest form and the highest saddle against r²SCAN's triplet and, if that lay under 2.5 eV above, against a start with opposite spins. Warnings about magnetism can come from those. A charged cell has a uniform background, and no correction, which would nearly cancel in a barrier. There is no zero-point, thermal, spin–orbit or added dispersion term.", "known_errors": "Against measured barriers of interstitials, r²SCAN missed 13 in covalent semiconductors, mostly silicon, by 0.11 eV on average (at worst 0.75 too low); 5 of H, Li and He in TiO₂, SnO₂ and In₂O₃ by 0.42 eV on average (at worst 1.15 too low); and 10 loosely measured ones, most in nitrides, by 0.43 eV on average (at worst 1.15 too low). HSE06 did about as well. None was of a halogen or in HfO₂, ZrO₂ or Al₂O₃, and a measured barrier can include trapping or be along a harder direction. The search can miss a lower form or path. A second one, with other random starts and twice the effort, moved 3 of 97 barriers by over 0.1 eV. VASP, on the same structures, came within 0.02 eV of 18 r²SCAN barriers of closed-shell defects in hosts with a gap, on average, and 0.11 at worst.", "migration_barrier_eV": {"r2SCAN": 0.62, "HSE06": 0.62}, "r2SCAN_barrier_is_for_travel": "in all three dimensions", "directions": {"about": "These are r²SCAN's as relaxed, and those by extent count from form A. Directions and planes are in the conventional cell, and stand for their equivalents, which together may span more dimensions than one path does. All but the lowest had a lighter search, and so are upper bounds.", "r2SCAN_barriers_by_extent_of_travel_eV": {"in all three dimensions": 0.62}}, "path": {"about": "Structures and energies here are r²SCAN's as relaxed, before the final single points, and energies count from form A. A letter stands for all of a form's copies by symmetry, and a hop may be taken either way. Up to five of the lowest forms are listed, with those on the path. Other atoms than those named may lie well off their sites.", "forms": {"A": {"r2SCAN_energy_eV": 0.0, "is": "Li between the sites. Nearest to the guest are 4 P at 2.54 Å and 6 In at 3.03 to 3.04 Å."}, "B": {"r2SCAN_energy_eV": 0.5, "is": "Li between the sites. Nearest to the guest are 4 In at 2.73 to 2.75 Å and 6 P at 2.89 to 2.92 Å."}}, "hops": [{"hop": 1, "between": ["A", "B"], "largest_moves": "Li by 2.5 Å", "r2SCAN_energies_along_it_eV": [0.0, 0.2, 0.48, 0.62, 0.56, 0.5], "is_the_highest": true}], "a_sequence_of_hops_that_repeats": [1, 1], "at_the_highest_saddle": "Nearest to the guest are 3 P at 2.49 Å and 3 In at 2.64 Å."}, "r2SCAN_as_relaxed_by_sites_in_the_supercell_eV": {"64": 0.62, "216": 0.62, "64, for the larger cell's form and saddle": 0.62}, "structures": {"about": "The cells are the host's r²SCAN ones. The atoms are those within 4.5 Å of the guest, in Å from it, as r²SCAN relaxed them. The saddle needn't lie beside the lowest form.", "space_group": "F-43m (216)", "conventional_cell_ang": [[5.907, 0.0, 0.0], [0.0, 5.907, 0.0], [0.0, 0.0, 5.907]], "supercell_ang": [[0.0, -17.722, 0.0], [-17.722, 0.0, 0.0], [0.0, 0.0, -17.722]], "lowest_form": ["Li 0.00 0.00 0.00", "P 1.47 1.47 1.46", "P -1.47 -1.46 1.46", "P 1.46 -1.47 -1.47", "P -1.47 1.47 -1.47", "In 0.00 0.00 3.03", "In 3.04 0.00 0.00", "In 0.00 -3.04 0.00", "In 0.00 0.00 -3.04", "In -3.04 0.00 -0.01", "In 0.00 3.04 0.00"], "highest_saddle": ["Li 0.00 0.00 0.00", "P -0.55 -0.55 2.36", "P 2.36 -0.55 -0.55", "P -0.55 2.36 -0.55", "In 1.02 1.02 -2.22", "In -2.22 1.02 1.02", "In 1.02 -2.22 1.02", "In -2.02 -2.02 -2.02", "P -0.54 -3.51 -0.54", "P -3.51 -0.54 -0.54", "P -0.54 -0.54 -3.51", "In 0.92 0.93 3.87", "In 3.87 0.93 0.92", "In 0.92 3.87 0.92", "P 2.40 2.40 2.40"]}, "warnings_in_any_run_including_those_set_aside": {"cutoff_below_recommended": "The cutoff of 420 eV is below the recommended 500 eV.", "neb_end_point": "The first end point is at least 0.502 eV higher than another geometry on the same side of the energy maximum, so the barrier from this end point is underestimated.", "lost_moment": "An atom or the cell lost its initial magnetic moment."}, "run_times": ["a first look at one charge, with several r²SCAN relaxations side by side, in our DFT code (65 atoms): 414 s on 16 vCPUs (Intel Xeon).", "a stretch of the search, which is many r²SCAN relaxations and elastic bands, in our DFT code (65 atoms): 2,527 s on 16 vCPUs (AMD EPYC).", "r²SCAN single point, in our DFT code, 2 runs (65 atoms): 56 s each on 16 vCPUs (AMD EPYC).", "a stretch of the search, which is many r²SCAN relaxations and elastic bands, in our DFT code (217 atoms): 998 s on 32 vCPUs (AMD EPYC).", "r²SCAN single point, at the higher cutoff and on the finer mesh, in our DFT code, 2 runs (217 atoms): 361 to 411 s each on 16 vCPUs (AMD EPYC).", "relaxations in r²SCAN and then in HSE06, in our DFT code (65 atoms): 192 s on 16 vCPUs (AMD EPYC).", "elastic bands in r²SCAN and then in HSE06, with their ends' relaxations, in our DFT code (65 atoms): 742 s on 16 vCPUs (AMD EPYC).", "HSE06 single point, in our DFT code (65 atoms): 190 s on 16 vCPUs (AMD EPYC).", "r²SCAN single points that test a closed shell against spin-polarised states, in our DFT code (217 atoms): 428 s on 32 vCPUs (AMD EPYC).", "r²SCAN and HSE06 single points that test a closed shell against spin-polarised states, in our DFT code, 2 runs (65 atoms): 1,051 to 1,160 s each on 16 vCPUs (AMD EPYC)."]}